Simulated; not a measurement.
{"step": "W(CH3C(CH2)(CH3)N)((CH3)3CN)* → W((CH3)3CN)* + CH3C(CH2)(CH3)N*", "face": "tetragonal WSi₂(112)", "about": "Part of a network of reactions for the thermal atomic layer deposition of WSi2 on itself. The slab was cut from the crystal at rev-vdW-DF2's lattice (a = 3.226, c = 7.858 Å), and is 8.4 Å thick, with its lowest 57% of atoms held and Si outermost. In rev-vdW-DF2 it had the lowest surface energy of 19 endings of 9 low-index faces that aren't polar, each in its smallest cell, at chemical potentials midway between those of the film's equilibria with its two neighbouring solids. In rev-vdW-DF2's tests of this slab with Cl, CO and an adatom, a finer k-mesh than the energies' moved an energy of adsorption by up to 0.005 eV (0.3%), a wider cell (where the site was the same) by 0.04 eV (2.4%), and more held layers by 0.09 eV (5.5%), where the percentages are of those energies' mean size. Its outer atoms shift off their symmetric places, in patterns that lie within 0.02 eV a cell of one another. The film is taken to be this form of the crystal, though it may grow in another, or be amorphous.", "method": "Plane-wave PAW DFT in our DFT code. rev-vdW-DF2 made the structures and vibrations, from starts that learned potentials proposed, and r²SCAN+rVV10, optB88-vdW and RPBE are single points on those structures. optB88-vdW is close kin to rev-vdW-DF2, so their agreement shows little, and RPBE has no dispersion, so it binds large fragments too weakly. A star marks what is adsorbed. Each fragment is alone in its cell on a clean face, where a film that grows is crowded and rough. Energies are electronic, with no zero-point energy unless they say so. The slab is W32Si80, with its lowest 64 atoms held, in a cell of 1.66 nm² by 27.5 Å, with a dipole correction. Its k-mesh is 2×2 shifted for structures and 3×3 shifted for energies, which are extrapolated from a Gaussian smearing of 0.2 eV. Each energy had a search for lower electronic states. rev-vdW-DF2's also tested for a magnet, and the other methods have spin only where it found one. Wavenumbers are with the slab held still, so by the reduced mass the stretch of a bond to one of its atoms is too low, by up to about half where that atom is much the lighter. Reactants and products are each at their lowest found, and apart, from runs that aren't among those timed here. Atoms count as bonded within 1.22 times the sum of their covalent radii plus 0.1 Å, and hollows of different stacking aren't told apart.", "search": "The learned potential PET-MAD began 18 scans and 40 guesses with the bonds half made, and refined the lowest, which it also tried at 24 other places. Another learned potential climbed from 32 copies of the lowest tops. DFT tried 4 of the lowest paths, and a lower one may exist. Moves between sites and conformers are taken to be faster than the step. One calculator jumped between all these structures, which is the likely cause of any warning on its trajectory's energy.", "known_errors": ["Against 15 barriers of small molecules on Ru, Rh, Ir and NiAl, derived from measurements (three are those of functionals that match molecular beams, one of them RPBE), the mean absolute error was 0.41 eV (46% of the mean size) in rev-vdW-DF2, 0.50 (55%) in r²SCAN+rVV10, 0.35 (39%) in optB88-vdW and 0.16 (18%) in RPBE. On average rev-vdW-DF2 put the 7 from the gas 0.56 eV (77%) too low, the 5 splittings on the surface 0.29 eV (31%) too low and the 3 recombinations 0.28 eV (22%) too high. In rev-vdW-DF2, 29 differences between them of over 0.2 eV (0.87 on average) were 58% off, and 86% had the right sign. So rev-vdW-DF2 missed our pass mark (0.2 eV and 25%, with differences under 50% off and 85% right in sign). RPBE met it. Trends between faces are barely tested. No measured case had a halogen, a precursor or a large ligand, or was on Mo or a silicide.", "In all 26 whole reactions that were checked against tabulated enthalpies (of metal halides, carbonyls and RuO₄), all four methods put the way from the gaseous precursor to the film too far uphill, by a mean 1.6 to 1.9 eV a molecule (47% to 57% of the mean size). Their spread doesn't show this error, and how it's shared among the steps is unknown.", "A random 162 steps were searched again on PET-MAD alone, about three times as hard and from another seed. In rev-vdW-DF2 its top was over 0.1 eV lower (about 14% of a typical barrier) in 24, and that much higher in 11. Only 10 of the lower ones were converged saddles that lead to the products, and those were at most 0.5 eV lower.", "As a test of the program alone, VASP made r²SCAN+rVV10 single points on the same structures for 1099 steps of smaller fragments without spin. Its barriers differed from our DFT code's by a mean 0.004 eV (0.6% of their mean size), and by at most 0.03."], "outcome": "The top is a saddle that was converged on DFT's forces, with a negative curvature along its mode. DFT relaxations from its two sides gave the structures before and after it. Those could stop at 0.05 eV/Å, so either may be a shelf and no true minimum.", "top_above_the_reactants_eV": {"rev-vdW-DF2": 1.7, "r²SCAN+rVV10": 1.74, "optB88-vdW": 1.69, "RPBE": 1.73, "range": "0.05 eV, 3% of their mean size (0.05 eV without RPBE)"}, "reaction_energy_eV": {"rev-vdW-DF2": 0.2, "r²SCAN+rVV10": 0.21, "optB88-vdW": 0.23, "RPBE": -0.01, "range": "0.24 eV, 148% of their mean size (0.03 eV without RPBE)", "signs": "too near zero to tell"}, "rates": {"about": "By transition-state theory, at kT/h over the highest in free energy of the top and the two sides, with no tunnelling, diffusion or count of equivalent paths. Where two fragments meet, a constant is per site, and is to be multiplied by both coverages. The adsorbate's atoms vibrate harmonically on a rigid slab, with imaginary modes and those under 50 cm⁻¹ raised to that, which understates the entropy of what is loosely bound.", "°C": [200, 300, 400], "forward": {"rev-vdW-DF2_zero_point_change_to_the_top_eV": -0.04, "rev-vdW-DF2_prefactor_over_the_top_at_300_°C_per_s": "4.9e+12", "log10_rate_constant_per_s": {"rev-vdW-DF2": [-5.0, -1.9, 0.3], "r²SCAN+rVV10": [-5.5, -2.3, 0.0], "optB88-vdW": [-4.9, -1.8, 0.4], "RPBE": [-5.4, -2.2, 0.0], "range": [0.6, 0.5, 0.4], "range_without_RPBE": [0.6, 0.5, 0.4]}}, "backward": {"rev-vdW-DF2_zero_point_change_to_the_top_eV": -0.03, "rev-vdW-DF2_prefactor_over_the_top_at_300_°C_per_s": "2.9e+12", "log10_rate_constant_per_s": {"rev-vdW-DF2": [-3.2, -0.4, 1.5], "r²SCAN+rVV10": [-3.6, -0.7, 1.3], "optB88-vdW": [-2.7, -0.1, 1.8], "RPBE": [-5.9, -2.6, -0.4], "range": [3.2, 2.5, 2.2], "range_without_RPBE": [0.9, 0.6, 0.5]}}}, "in_rev-vdW-DF2": {"apart": {"W(CH3C(CH2)(CH3)N)((CH3)3CN)*": "W to 5 Si and 2 W; C to 1 Si; N to 1 Si", "W((CH3)3CN)*": "W to 5 Si and 2 W", "CH3C(CH2)(CH3)N*": "C to 1 Si; N to 2 Si and 1 W"}, "along_the_path": {"before": {"eV_against_the_top_on_the_structures_mesh": -1.13, "parting_W1–N14_Å": 2.13, "bonded": "W to 5 Si and 2 W; C to 1 Si; N to 1 Si and 1 W"}, "top": {"eV_against_the_top_on_the_structures_mesh": 0.0, "parting_W1–N14_Å": 3.06, "bonded": "W to 5 Si and 2 W; C to 1 Si; N to 2 Si and 1 W"}, "after": {"eV_against_the_top_on_the_structures_mesh": -0.16, "parting_W1–N14_Å": 3.37, "bonded": "W to 5 Si and 2 W; C to 1 Si (×2); N to 2 Si and 1 W"}}, "at_the_top": {"bonds_to_the_slab_Å": {"W1–Si(s)": [2.48, 2.54, 2.56, 2.68, 2.72], "W1–W(s)": [3.28, 3.44], "C2–Si(s)": [1.89], "N14–Si(s)": [1.81, 1.87], "N14–W(s)": [2.29]}, "own_bonds_Å": {"C2–C5": 1.55, "C5–C6": 1.52, "C5–C10": 1.52, "C5–N14": 1.58, "C15–C19": 1.54, "C19–C20": 1.54, "C19–C24": 1.54, "W1–N28": 1.78, "C19–N28": 1.44}, "bader_charge_e": -1.85, "bader_charges_e": {"W1": 0.81, "C2": -0.64, "C5": 0.26, "C6": 0.01, "C10": 0.01, "N14": -1.74, "C15": 0.03, "C19": 0.4, "C20": 0.02, "C24": 0.03, "N28": -1.08}, "work_function_eV": {"clean": 4.64, "with_it": 3.98}, "d_band_centre_of_the_bonded_atoms_when_clean_eV": -0.3, "largest_move_of_a_slab_atom_Å": 0.51, "wavenumbers_cm-1": "33 37 51 83 88 103 114 132 139 171 177 215 224 232 265 275 279 283 300 337 348 352 395 438 452 490 520 546 563 644 686 747 787 803 896 899 912 931 936 965 1008 1008 1009 1036 1103 1123 1186 1187 1189 1226 1232 1338 1339 1346 1362 1371 1396 1416 1418 1425 1428 1432 1437 1440 1441 1445 1461 2919 2928 2933 2935 2944 2970 2988 2995 3001 3002 3007 3007 3009 3012 3017 3018 3029", "structure_Å": "W1 0.00 0.00 0.84; C2 4.81 0.71 2.09; H3 5.31 -0.15 2.55; H4 5.18 1.64 2.53; C5 3.26 0.61 2.11; C6 2.62 1.79 2.84; H7 2.91 1.75 3.91; H8 1.52 1.75 2.78; H9 2.97 2.75 2.43; C10 2.84 -0.73 2.68; H11 3.21 -0.79 3.72; H12 1.75 -0.86 2.70; H13 3.28 -1.56 2.11; N14 2.95 0.76 0.57; C15 -0.45 -0.50 4.88; H16 -1.02 -0.57 5.82; H17 0.35 0.24 5.01; H18 0.02 -1.48 4.68; C19 -1.38 -0.11 3.72; C20 -2.47 -1.17 3.53; H21 -3.13 -0.90 2.69; H22 -3.09 -1.26 4.44; H23 -2.02 -2.15 3.31; C24 -2.01 1.27 3.99; H25 -1.23 2.03 4.10; H26 -2.62 1.24 4.90; H27 -2.66 1.56 3.14; N28 -0.60 -0.03 2.52; Si(s) 0.25 0.05 -1.82; W(s) -0.56 2.50 -1.21; W(s) 2.70 -0.72 -1.16; Si(s) 1.73 1.76 -0.31; Si(s) -1.45 -1.60 -0.48; Si(s) -2.13 0.91 -0.04; Si(s) 0.97 -2.23 0.05; Si(s) 4.78 0.82 0.20"}}, "notes": ["Whatever has over nine atoms other than H is in a wider cell than the rest. Each energy is taken against its own cell's clean slab."], "doubts": ["Some of these results are doubtful; see the notes after them."], "notes_on_the_results": {"doubts": ["On a rigid slab the saddle has no imaginary mode, so its lowest one is left out of the rates."]}, "run_times": ["a search for a fragment's poses with the learned potential PET-MAD (140 atoms): 1,702 s on 16 vCPUs (Intel Xeon).", "a search for a step's saddles with the learned potential PET-MAD (140 atoms): 1,665 s on 16 vCPUs (AMD EPYC).", "rev-vdW-DF2 search for a saddle and its ends in our DFT code, with the learned potential PET-MAD choosing the steps, 2 runs (140 atoms): 744 to 1,600 s each on 16 vCPUs (AMD EPYC).", "rev-vdW-DF2 relaxation of a slab in our DFT code (112 atoms): 51 s on 16 vCPUs (AMD EPYC).", "rev-vdW-DF2 single point on a slab in our DFT code, with a search for lower electronic states, 3 runs (112 to 140 atoms): 35 to 1,050 s each on 16 vCPUs (AMD EPYC, Intel Xeon).", "r²SCAN+rVV10 single point on a slab in our DFT code, with a search for lower electronic states, 2 runs (112 to 140 atoms): 165 to 189 s each on 16 vCPUs (AMD EPYC).", "optB88-vdW single point on a slab in our DFT code, with a search for lower electronic states, 2 runs (112 to 140 atoms): 110 to 123 s each on 16 vCPUs (AMD EPYC, Intel Xeon).", "RPBE single point on a slab in our DFT code, with a search for lower electronic states, 2 runs (112 to 140 atoms): 62 to 63 s each on 16 vCPUs (AMD EPYC).", "searches for saddles and their ends with a learned potential, and not DFT (140 atoms): 41 s on one shared H100.", "rev-vdW-DF2 force constants of an adsorbate by finite differences in our DFT code, 5 runs (140 atoms): 572 to 2,782 s each on 16 vCPUs (AMD EPYC, Intel Xeon)."]}